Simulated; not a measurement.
{"material": "Y(0001) on TaN-ended Ta₂N(10−11) (ε-Fe₂N structure)", "family": "metal films on ceramics with which they would react", "design": {"metal": "Y(0001)", "substrate": "Ta2N(10-11):TaN"}, "interface": "Y(0001) on TaN-ended Ta₂N(10−11) (ε-Fe₂N structure)", "metal_structure": "hcp", "model": "A clean film on a clean face, at 0 K. It is strained to a common cell with at least six of its atoms to a layer, and never to a smaller one or a multiple of that, even where the two lattices match, so it usually meets the face at many different sites. The work of adhesion is the work to part them, or twice the metal's surface energy if that is less. The contact angle follows from it by the Young–Dupré equation.", "method": "r²SCAN+rVV10 with PAW at 450 eV, in the DFT code. The learned potential PET-MAD searched for the face's reconstruction and the film's placing, and DFT relaxed the lowest that it found, with the ceramic's lower half held and the film's outer layers rigid. There is no dipole correction. Each material's crystal and surface energy, and an insulator's band edges, were calculated once beforehand, and aren't among this design's timed runs.", "check_against_measurements": {"summary": "This method failed its check. On 45 pairs that would react, changes in the work of adhesion were 1.3 J/m² from those of liquid drops, mostly read at second hand, where 0.45 was allowed and predicting none gives 0.94. Under half of the large changes had the right sign. The drops' works were divided by 0.78, for temperature. A real drop lies on the products of its reaction, while this film lies on the unreacted crystal. The angle was not scored, and the height and any barrier are unchecked.", "properties": {}}, "warnings": ["This face's ending names its highest atoms, or an ionic crystal's highest cation, which needn't make up its whole outer plane."], "caution": "Some of these results are doubtful; see the notes after them.", "work_of_adhesion_J_per_m2": 2.42, "work_to_part_J_per_m2": 2.99, "work_to_part_before_sides_relax_J_per_m2": 3.94, "work_to_part_by_PET_MAD_J_per_m2": 2.58, "given_back_as_sides_relax_J_per_m2": {"film": 0.69, "ceramic": 0.26}, "contact_angle_degrees": 0, "metal_surface_energy_J_per_m2": 1.21, "ceramic_surface_energy_mean_of_both_faces_J_per_m2": 3.28, "first_layer_above_highest_ceramic_atom_angstrom": 1.8, "first_layer_to_nearest_ceramic_atom": {"Y–Ta": {"least_angstrom": 3.02, "mean_angstrom": 3.11, "film_atoms": 12, "film_atoms_near_the_least": 12, "near_means_within_angstrom": 0.35}, "Y–N": {"least_angstrom": 2.25, "mean_angstrom": 2.54, "film_atoms": 12, "film_atoms_near_the_least": 10, "near_means_within_angstrom": 0.35}}, "in_the_top_angstrom_of_a_cell_of_the_bare_face": "2 N and 2 Ta", "area_angstrom2": 141.8, "film_principal_strains": [0.0351, -0.0193], "angle_as_laid_between_film_shortest_in_plane_bond_and_face_shortest_repeat_degrees": 8.5, "k_mesh": [4, 2, 1], "crystals": ["Ta₂N is indexed in P-31m, with a = 5.279 Å, c = 4.921 Å, as DFT relaxed it. It started from the Materials Project's entry mp-1079438, which PET-MAD relaxed first."], "structure_relaxed_by_PET_MAD": {"cell_angstrom": [[-5.286, 4.913, 0.0], [-13.009, -14.74, 0.0], [0.0, 0.0, 30.754]], "elements": ["Ta", "Ta", "Ta", "Ta", "Ta", "Ta", "Ta", "Ta", "Ta", "Ta", "Ta", "Ta", "N", "N", "N", "N", "Ta", "Ta", "Ta", "Ta", "N", "N", "N", "N", "Ta", "Ta", "Ta", "Ta", "N", "N", "N", "N", "Ta", "Ta", "Ta", "Ta", "Ta", "Ta", "Ta", "Ta", "Ta", "Ta", "Ta", "Ta", "Ta", "Ta", "Ta", "Ta", "N", "N", "N", "N", "Ta", "Ta", "Ta", "Ta", "N", "N", "N", "N", "Ta", "Ta", "Ta", "Ta", "N", "N", "N", "N", "Ta", "Ta", "Ta", "Ta", "Ta", "Ta", "Ta", "Ta", "Ta", "Ta", "Ta", "Ta", "Ta", "Ta", "Ta", "Ta", "N", "N", "N", "N", "Ta", "Ta", "Ta", "Ta", "N", "N", "N", "N", "Ta", "Ta", "Ta", "Ta", "N", "N", "N", "N", "Ta", "Ta", "Ta", "Ta", "Y", "Y", "Y", "Y", "Y", "Y", "Y", "Y", "Y", "Y", "Y", "Y", "Y", "Y", "Y", "Y", "Y", "Y", "Y", "Y", "Y", "Y", "Y", "Y", "Y", "Y", "Y", "Y", "Y", "Y", "Y", "Y", "Y", "Y", "Y", "Y", "Y", "Y", "Y", "Y", "Y", "Y", "Y", "Y", "Y", "Y", "Y", "Y"], "positions_angstrom": [[-11.287, -8.196, 5.5], [-9.356, -3.283, 5.5], [-13.218, -13.109, 5.5], [-7.426, 1.63, 5.5], [-13.908, -7.703, 5.998], [-11.977, -2.789, 5.998], [-2.83, 2.124, 5.998], [-4.76, -2.789, 5.998], [-10.931, -10.792, 6.497], [-9.0, -5.879, 6.497], [-5.138, 3.947, 6.497], [-7.069, -0.966, 6.497], [-14.158, -5.761, 6.634], [-6.941, -5.761, 6.634], [-16.089, -10.674, 6.634], [-5.01, -0.848, 6.634], [-12.064, -5.699, 6.986], [-10.133, -0.786, 6.986], [-13.994, -10.612, 6.986], [-2.916, -0.786, 6.986], [-10.567, -7.167, 7.172], [-8.636, -2.254, 7.172], [-12.498, -12.08, 7.172], [-6.705, 2.659, 7.172], [-16.331, -8.73, 7.468], [-9.115, -8.73, 7.468], [-5.253, 1.096, 7.468], [-7.184, -3.817, 7.468], [-14.188, -8.614, 7.834], [-12.257, -3.701, 7.834], [-3.11, 1.212, 7.834], [-5.041, -3.701, 7.834], [-12.04, -8.503, 8.128], [-10.11, -3.59, 8.128], [-13.971, -13.416, 8.128], [-8.179, 1.324, 8.128], [-14.381, -6.654, 8.697], [-7.164, -6.654, 8.697], [-16.311, -11.567, 8.697], [-5.233, -1.741, 8.697], [-10.115, -6.433, 9.16], [-8.184, -1.52, 9.16], [-12.046, -11.346, 9.16], [-6.253, 3.393, 9.16], [-14.387, -9.472, 9.782], [-12.456, -4.559, 9.782], [-3.309, 0.354, 9.782], [-5.24, -4.559, 9.782], [-12.249, -9.366, 10.05], [-10.319, -4.453, 10.05], [-1.171, 0.46, 10.05], [-8.388, 0.46, 10.05], [-17.318, -9.268, 10.346], [-10.111, -9.273, 10.294], [-6.248, 0.549, 10.338], [-8.168, -4.34, 10.329], [-13.922, -5.865, 10.618], [-6.686, -5.846, 10.639], [-15.835, -10.775, 10.653], [-4.765, -0.956, 10.649], [-12.468, -7.393, 10.943], [-10.525, -2.475, 10.942], [-14.381, -12.312, 10.96], [-3.31, -2.488, 10.957], [-10.318, -7.308, 11.121], [-8.385, -2.395, 11.178], [-12.249, -12.233, 11.186], [-6.451, 2.509, 11.17], [-15.41, -7.183, 11.454], [-8.185, -7.169, 11.383], [-4.321, 2.647, 11.459], [-6.258, -2.272, 11.478], [-10.48, -5.346, 11.958], [-8.598, -0.438, 12.016], [-12.407, -10.259, 11.986], [-1.346, -0.441, 12.011], [-13.54, -5.049, 12.554], [-6.288, -5.097, 12.627], [-15.38, -9.981, 12.621], [-4.335, -0.174, 12.614], [-10.487, -8.189, 13.079], [-8.598, -3.276, 13.208], [-12.41, -13.088, 13.245], [-6.683, 1.609, 13.194], [-15.542, -8.031, 13.498], [-8.366, -8.043, 13.372], [-4.475, 1.77, 13.432], [-6.443, -3.17, 13.498], [-13.383, -7.984, 13.668], [-11.536, -3.108, 13.633], [-2.309, 1.804, 13.727], [-4.302, -3.125, 13.78], [-11.874, -9.468, 13.996], [-10.034, -4.609, 13.944], [-0.853, 0.27, 14.002], [-8.146, 0.234, 14.01], [-10.412, -10.964, 14.203], [-8.573, -6.122, 14.107], [-4.578, 3.771, 14.122], [-6.584, -1.175, 14.181], [-13.649, -5.995, 14.48], [-6.484, -6.104, 14.591], [-15.497, -10.94, 14.572], [-4.478, -1.091, 14.57], [-11.604, -5.897, 14.484], [-9.66, -1.178, 14.686], [-13.396, -10.829, 14.599], [-2.375, -1.128, 14.616], [-9.794, -4.201, 16.379], [-12.465, -2.327, 16.654], [-13.71, -5.786, 16.756], [-15.521, -8.863, 15.8], [-16.287, -3.274, 16.266], [-17.384, -6.301, 17.226], [-18.836, -9.288, 16.426], [-17.806, -13.689, 15.645], [-20.956, -6.926, 16.806], [-22.913, -11.547, 16.866], [-20.938, -14.023, 16.406], [-24.894, -13.881, 15.769], [-10.353, -1.83, 19.277], [-13.089, 0.496, 19.468], [-14.148, -3.169, 19.551], [-15.039, -6.737, 19.728], [-11.394, -5.447, 19.446], [-17.647, -4.108, 19.666], [-18.582, -7.981, 19.726], [-19.295, -11.787, 19.12], [-15.842, -10.235, 19.606], [-21.894, -9.247, 19.469], [-22.632, -13.046, 19.789], [-19.897, -15.446, 19.572], [-10.053, -3.92, 22.412], [-12.696, -1.464, 22.412], [-13.543, -5.149, 22.412], [-14.39, -8.834, 22.412], [-16.186, -2.692, 22.412], [-17.032, -6.377, 22.412], [-17.879, -10.062, 22.412], [-18.726, -13.747, 22.412], [-20.522, -7.605, 22.412], [-21.369, -11.29, 22.412], [-22.215, -14.975, 22.412], [-24.858, -12.519, 22.412], [-10.652, -1.873, 25.254], [-13.295, 0.583, 25.254], [-14.142, -3.102, 25.254], [-14.988, -6.787, 25.254], [-11.499, -5.558, 25.254], [-17.631, -4.33, 25.254], [-18.478, -8.015, 25.254], [-19.325, -11.7, 25.254], [-15.835, -10.472, 25.254], [-21.968, -9.243, 25.254], [-22.814, -12.928, 25.254], [-20.171, -15.385, 25.254]]}, "structure_relaxed_by_DFT": {"cell_angstrom": [[-5.286, 4.913, 0.0], [-13.009, -14.74, 0.0], [0.0, 0.0, 30.754]], "elements": ["Ta", "Ta", "Ta", "Ta", "Ta", "Ta", "Ta", "Ta", "Ta", "Ta", "Ta", "Ta", "N", "N", "N", "N", "Ta", "Ta", "Ta", "Ta", "N", "N", "N", "N", "Ta", "Ta", "Ta", "Ta", "N", "N", "N", "N", "Ta", "Ta", "Ta", "Ta", "Ta", "Ta", "Ta", "Ta", "Ta", "Ta", "Ta", "Ta", "Ta", "Ta", "Ta", "Ta", "N", "N", "N", "N", "Ta", "Ta", "Ta", "Ta", "N", "N", "N", "N", "Ta", "Ta", "Ta", "Ta", "N", "N", "N", "N", "Ta", "Ta", "Ta", "Ta", "Ta", "Ta", "Ta", "Ta", "Ta", "Ta", "Ta", "Ta", "Ta", "Ta", "Ta", "Ta", "N", "N", "N", "N", "Ta", "Ta", "Ta", "Ta", "N", "N", "N", "N", "Ta", "Ta", "Ta", "Ta", "N", "N", "N", "N", "Ta", "Ta", "Ta", "Ta", "Y", "Y", "Y", "Y", "Y", "Y", "Y", "Y", "Y", "Y", "Y", "Y", "Y", "Y", "Y", "Y", "Y", "Y", "Y", "Y", "Y", "Y", "Y", "Y", "Y", "Y", "Y", "Y", "Y", "Y", "Y", "Y", "Y", "Y", "Y", "Y", "Y", "Y", "Y", "Y", "Y", "Y", "Y", "Y", "Y", "Y", "Y", "Y"], "positions_angstrom": [[-11.287, -8.196, 5.5], [-9.356, -3.283, 5.5], [-13.218, -13.109, 5.5], [-7.426, 1.63, 5.5], [-13.908, -7.703, 5.998], [-11.977, -2.789, 5.998], [-2.83, 2.124, 5.998], [-4.76, -2.789, 5.998], [-10.931, -10.792, 6.497], [-9.0, -5.879, 6.497], [-5.138, 3.947, 6.497], [-7.069, -0.966, 6.497], [-14.158, -5.761, 6.634], [-6.941, -5.761, 6.634], [-16.089, -10.674, 6.634], [-5.01, -0.848, 6.634], [-12.064, -5.699, 6.986], [-10.133, -0.786, 6.986], [-13.994, -10.612, 6.986], [-2.916, -0.786, 6.986], [-10.567, -7.167, 7.172], [-8.636, -2.254, 7.172], [-12.498, -12.08, 7.172], [-6.705, 2.659, 7.172], [-16.331, -8.73, 7.468], [-9.115, -8.73, 7.468], [-5.253, 1.096, 7.468], [-7.184, -3.817, 7.468], [-14.188, -8.614, 7.834], [-12.257, -3.701, 7.834], [-3.11, 1.212, 7.834], [-5.041, -3.701, 7.834], [-12.04, -8.503, 8.128], [-10.11, -3.59, 8.128], [-13.971, -13.416, 8.128], [-8.179, 1.324, 8.128], [-14.381, -6.654, 8.697], [-7.164, -6.654, 8.697], [-16.311, -11.567, 8.697], [-5.233, -1.741, 8.697], [-10.115, -6.433, 9.16], [-8.184, -1.52, 9.16], [-12.046, -11.346, 9.16], [-6.253, 3.393, 9.16], [-14.387, -9.472, 9.782], [-12.456, -4.559, 9.782], [-3.309, 0.354, 9.782], [-5.24, -4.559, 9.782], [-12.249, -9.366, 10.05], [-10.319, -4.453, 10.05], [-1.171, 0.46, 10.05], [-8.388, 0.46, 10.05], [-17.324, -9.258, 10.331], [-10.111, -9.272, 10.286], [-6.248, 0.56, 10.315], [-8.167, -4.335, 10.304], [-13.923, -5.882, 10.591], [-6.7, -5.862, 10.62], [-15.846, -10.784, 10.626], [-4.778, -0.966, 10.624], [-12.461, -7.408, 10.928], [-10.524, -2.487, 10.926], [-14.377, -12.325, 10.967], [-3.31, -2.502, 10.954], [-10.321, -7.311, 11.111], [-8.395, -2.404, 11.165], [-12.254, -12.228, 11.185], [-6.461, 2.509, 11.162], [-15.406, -7.183, 11.435], [-8.188, -7.172, 11.375], [-4.319, 2.646, 11.439], [-6.255, -2.275, 11.455], [-10.492, -5.35, 11.951], [-8.607, -0.452, 12.007], [-12.438, -10.257, 11.982], [-1.362, -0.446, 12.009], [-13.538, -5.073, 12.512], [-6.311, -5.104, 12.602], [-15.413, -9.983, 12.582], [-4.36, -0.176, 12.58], [-10.483, -8.176, 13.071], [-8.601, -3.286, 13.166], [-12.425, -13.103, 13.224], [-6.69, 1.608, 13.158], [-15.559, -8.016, 13.439], [-8.379, -8.059, 13.329], [-4.496, 1.778, 13.384], [-6.451, -3.154, 13.438], [-13.419, -7.952, 13.616], [-11.561, -3.094, 13.607], [-2.329, 1.84, 13.68], [-4.306, -3.092, 13.719], [-11.903, -9.437, 13.984], [-10.034, -4.609, 13.933], [-0.869, 0.276, 14.005], [-8.153, 0.245, 13.997], [-10.44, -10.932, 14.14], [-8.586, -6.131, 14.091], [-4.583, 3.778, 14.121], [-6.583, -1.168, 14.17], [-13.673, -5.94, 14.449], [-6.501, -6.088, 14.585], [-15.51, -10.919, 14.536], [-4.507, -1.068, 14.548], [-11.627, -5.863, 14.448], [-9.696, -1.126, 14.591], [-13.422, -10.808, 14.555], [-2.419, -1.093, 14.546], [-9.83, -4.184, 16.35], [-12.533, -2.21, 16.662], [-13.77, -5.77, 16.691], [-15.552, -8.822, 15.766], [-16.425, -3.341, 16.221], [-17.437, -6.414, 17.244], [-18.902, -9.426, 16.465], [-17.9, -13.61, 15.634], [-20.97, -6.913, 16.738], [-22.867, -11.516, 16.821], [-21.002, -14.12, 16.404], [-24.941, -13.804, 15.748], [-10.351, -1.831, 19.215], [-13.132, 0.481, 19.42], [-14.191, -3.215, 19.494], [-15.043, -6.769, 19.667], [-11.403, -5.463, 19.31], [-17.675, -4.122, 19.571], [-18.61, -8.027, 19.685], [-19.297, -11.897, 19.09], [-15.852, -10.213, 19.506], [-21.846, -9.253, 19.368], [-22.696, -13.114, 19.672], [-19.882, -15.469, 19.475], [-10.076, -3.948, 22.314], [-12.719, -1.491, 22.314], [-13.566, -5.176, 22.314], [-14.413, -8.861, 22.314], [-16.209, -2.72, 22.314], [-17.056, -6.404, 22.314], [-17.902, -10.089, 22.314], [-18.749, -13.774, 22.314], [-20.545, -7.633, 22.314], [-21.392, -11.318, 22.314], [-22.238, -15.003, 22.314], [-24.882, -12.546, 22.314], [-10.675, -1.901, 25.156], [-13.318, 0.556, 25.156], [-14.165, -3.129, 25.156], [-15.011, -6.814, 25.156], [-11.522, -5.586, 25.156], [-17.654, -4.357, 25.156], [-18.501, -8.042, 25.156], [-19.348, -11.727, 25.156], [-15.858, -10.499, 25.156], [-21.991, -9.271, 25.156], [-22.837, -12.955, 25.156], [-20.194, -15.412, 25.156]]}, "work_of_adhesion_is_capped": "The calculated work to part is larger than the metal's own work of cohesion, so the work of adhesion is the latter. The work to part is the interface's, and a margin of under about 0.1 J/m² doesn't settle which would break first.", "notes_on_the_results": {"warnings": ["The first layer's atoms have moved sideways against one another by 1.0 Å in rms, so that layer has turned or rearranged under the rest of the film, and the results are for that structure. In PET-MAD this placing takes 2.58 J/m² to part, against a median of 2.57 for all 16.", "By PET-MAD's energies of known phases, these two would react, by 0.22 eV an atom. This is their contact before any new phase has grown."]}, "run_times": ["search of a film's placings with PET-MAD (156 atoms): 142 s on 16 vCPUs (AMD EPYC).", "r²SCAN+rVV10 relaxation of a slab, 6 runs (48 to 156 atoms): 37 to 2,319 s each on 16 vCPUs (AMD EPYC, Intel Xeon)."]}